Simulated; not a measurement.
{"formula": "Sr2Cu", "space_group": "Pnma", "property": "electric field gradients and quadrupole couplings", "method": {"name": "r²SCAN+rVV10", "program": "dft", "known_error": "In our tests on 74 crystals, 83 quadrupole couplings of various elements lay typically 10% from the measured ones, and within 25% four times in five, though small ones can be far off."}, "notes": ["The gradients are for atoms at rest. Vzz is the tensor's principal value of largest size. A coupling is the size of eQVzz/h, for the isotope's tabulated quadrupole moment Q (Stone, IAEA, INDC(NDS)-0833, 2021). A site's number counts its element's sites in the structure's order."], "caution": "Some of these results are doubtful; see the notes after them.", "values": {"sites": {"Sr1": {"Vzz_1e21_V_per_m2": -3.76, "asymmetry": 0.86, "isotope": "87Sr", "quadrupole_coupling_size_MHz": 27.8, "highest_NQR_line_MHz": 4.34}, "Sr2": {"Vzz_1e21_V_per_m2": 3.11, "asymmetry": 0.94, "isotope": "87Sr", "quadrupole_coupling_size_MHz": 22.9, "highest_NQR_line_MHz": 3.53}, "Cu": {"Vzz_1e21_V_per_m2": 3.64, "asymmetry": 0.83, "Vzz_axis": "at 90° to its shortest bond (to Cu)", "isotope": "63Cu", "quadrupole_coupling_size_MHz": 19.3, "highest_NQR_line_MHz": 10.7}}}, "structure": {"cell": {"a": 6.788, "b": 4.315, "c": 15.504}, "sites": [["Sr", "4c", 0.1481, 0.25, 0.1618], ["Sr", "4c", 0.3421, 0.25, 0.9098], ["Cu", "4c", 0.4165, 0.25, 0.5121]], "relaxed_in": "r²SCAN+rVV10", "starting_structure": "a calculated one from the Alexandria database"}, "ground_state": {"method": "r²SCAN+rVV10", "program": "dft", "energy_above_hull_meV_per_atom": 16, "magnetic_order": "none"}, "notes_on_the_results": {"notes": ["By Löwdin's projections, Cu's d orbitals hold 9.78 electrons, and dxy + dx²−y² − (dxz + dyz)/2 − dz² is 0.00, with z along the axis of Vzz. These counts move charge from anions to cations, so they compare only between sites with like neighbours, and to about 0.03 electron. A positive imbalance makes Vzz more positive, but uneven p orbitals, which aren't counted, often outweigh it.", "At Sr1 and Sr2, a coarser mesh of k-points may change the gradient by up to a quarter, or by 0.04 × 10²¹ V/m² where it is small.", "Where the asymmetry is near 1, Vzz's sign and axis say little."]}, "run_times": {"this_property": ["r²SCAN+rVV10 single point with electric field gradients, 2 runs (12 atoms): 9 s (216 k-points) and 14 s (420 k-points) on 16 vCPUs (AMD EPYC).", "r²SCAN+rVV10 single point (12 atoms, 216 k-points): 12 s on 16 vCPUs (AMD EPYC).", "Together these used 9.3 vCPU-minutes."]}}